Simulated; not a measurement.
{"formula": "RbK2MnCl6", "space_group": "P2_1/c", "property": "orbital make-up of the electronic states", "method": {"name": "r²SCAN+U+rVV10 (U = 1.7 eV on Mn), with Löwdin's projections of the states", "program": "our DFT code", "known_error": "In our tests on eleven compounds of Cr to Ni, VASP's U, which acts on other orbitals than our DFT code's, gave the d states 1 to 9 points more of the valence edge, in one made the lowest empty state another band's, and moved the d states' centre up by up to 0.4 eV and the anion's p down by up to 0.6 in the five where those were compared, while another choice of orbitals often changes a share by 10 to 60% of itself."}, "notes": ["Our DFT code projects the states on free atoms' orbitals, made orthogonal by Löwdin's method, and our own script averages over energy, so counts and shares are approximate.", "A shell's centre is the mean energy of the middle 80% of its filled states, over all its element's atoms, and its marks are the means around their 10% and 90% points. Its count includes its share of the bonds, so a formally empty shell has one too.", "Energies are from the valence-band top, and states are counted down to −12 eV, or −17 for Rb 4p, K 3p and Cl 3p. A shell may have gaps between its marks, so its centre is a mean and needn't be a level. Weight in a distant band can pull a mark far out, and the centre too.", "The U lowers the filled states of the shell that it acts on and raises the empty ones, so these figures depend on its size.", "The shares of the highest filled and the lowest empty state are means over any states that are degenerate with them. Those within 0.3 eV can differ, since a flatter band nearby can outweigh that state.", "The rest of the states lies in shells that aren't named, such as most elements' outer s, or in no orbital, as between the atoms. Most metals' empty p shells aren't projected on, so their neighbours' counts and shares take in part of that weight.", "These states are calculated without spin–orbit coupling, which would split Rb 4p.", "The remaining notes are on the crystal's structure and ground state.", "In our tests on five chlorides and bromides, the gap in r²SCAN with a U was up to 1.5 eV too narrow.", "r²SCAN+U+rVV10 can choose the wrong magnetic order, or give one to a crystal that really has none."], "caution": "The crystal's structure or ground state is in some doubt; see the notes after the results.", "values": {"filled_shells": {"Rb 4p": {"electrons_per_atom": 6.0, "centre_eV": -9.25, "lower_mark_eV": -9.3, "upper_mark_eV": -9.2}, "K 3p": {"electrons_per_atom": 6.0, "centre_eV": -11.81, "lower_mark_eV": -11.9, "upper_mark_eV": -11.7}, "Mn 3d": {"electrons_per_atom": 5.0, "centre_eV": -3.77, "lower_mark_eV": -4.7, "upper_mark_eV": -1.5}, "Cl 3p": {"electrons_per_atom": 5.6, "centre_eV": -1.77, "lower_mark_eV": -3.4, "upper_mark_eV": -0.7}}, "shares_within_0.3_eV_of_the_valence_band_top_percent": {"Cl 3p": 75, "Mn 3d": 22, "the rest": 3}, "shares_within_0.3_eV_of_the_conduction_band_bottom_percent": {"Cl 3p": 57, "Mn 3d": 40, "the rest": 4}, "shares_of_the_highest_filled_state_percent": {"Cl 3p": 75, "Mn 3d": 22, "the rest": 3}, "shares_of_the_lowest_empty_state_percent": {"Cl 3p": 55, "Mn 3d": 40, "the rest": 5}, "other_spins_edge_below_the_valence_band_top_eV": 0.52, "other_spins_edge_above_the_conduction_band_bottom_eV": 2.65, "top_and_bottom_have_opposite_spins": false}, "structure": {"cell": {"a": 7.109, "b": 7.957, "c": 11.936, "beta": 122.35}, "sites": [["Rb", "2a", 0, 0, 0], ["K", "4e", 0.2052, 0.0799, 0.7422], ["Mn", "2d", 0.5, 0, 0.5], ["Cl", "4e", 0.1909, 0.1552, 0.4608], ["Cl", "4e", 0.256, 0.7317, 0.4077], ["Cl", "4e", 0.4241, 0.0686, 0.2913]], "relaxed_in": "r²SCAN+U+rVV10 (U = 1.7 eV on Mn)", "starting_structure": "a calculated one from the Alexandria database"}, "ground_state": {"method": "r²SCAN+U+rVV10", "program": "our DFT code", "energy_above_hull_meV_per_atom": 53, "magnetic_order": "ferromagnetic", "kind_of_order_is_decided_in_this_method": false}, "notes_on_the_results": {"notes": ["The highest energy at which Rb 4p holds most of the states is −9.16 eV, and the next band begins 4.40 eV above that. The highest energy at which K 3p holds most of the states is −11.66 eV, and the next band begins 2.30 eV above that.", "The remaining notes are on the crystal's structure and ground state.", "The magnetic order is undecided, since the lowest states are too close to rank with confidence. The spins lie 7.1 Å or more apart and hardly couple, so they would be paramagnetic at all but the lowest temperatures.", "The gap depends on the order: in r²SCAN+U+rVV10 and on the same k-points, another state, with opposed spins and no net moment, has a gap that is 0.10 eV wider.", "The electrons with a U may settle in several states, and this is the lowest that a search found in this cell."]}, "run_times": {"this_property": ["Our DFT code, r²SCAN+U+rVV10 single point with density of states (20 atoms, 48 k-points, 336-point k-mesh for the density of states, spin-polarised): 2.7 min on 16 vCPUs (Intel Xeon)."]}}